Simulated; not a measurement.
{"formula": "Mn2FeInC", "space_group": "P4/mmm", "property": "plasma frequency and Fermi velocity", "method": {"name": "r²SCAN", "program": "The DFT code and BoltzTraP2 26.3.1", "known_error": "In our tests on 28 metals, its plasma frequencies missed the measured ones by 13% in the median and were mostly too high, most of all in the magnets Fe and FeSn, at 1.7 and 2.6 times the measured."}, "notes": ["BoltzTraP2 interpolated the bands from 1668 irreducible k-points. The sums over the Fermi surface are at 300 K, without spin–orbit coupling, averaged over magnetic domains. The plasma frequency is Drude's, unscreened. All electrons are taken to have one mean free path λ, which isn't calculated. Correlations that make electrons heavier are left out.", "These are the figures of the magnetic order that is given, and can change much with that order.", "The remaining notes are on the crystal's structure and ground state.", "r²SCAN puts the magnetic metals Cr, Fe and Co too low in energy beside many of their compounds, so one that has been made can seem unstable, most of all where that element is among its competing phases.", "r²SCAN can give a metal moments that are too large, or that the real one lacks, and can choose the wrong order.", "r²SCAN's large moments on Mn made several metals' volumes over 5% too large in our tests."], "caution": "The crystal's structure or ground state is in some doubt; see the notes after the results.", "structure": {"cell": {"a": 4.109, "c": 3.873}, "sites": [["Mn", "2e", 0, 0.5, 0.5], ["Fe", "1a", 0, 0, 0], ["In", "1c", 0.5, 0.5, 0], ["C", "1b", 0, 0, 0.5]], "relaxed_in": "r²SCAN", "starting_structure": "a calculated one from the Alexandria database"}, "values": {"plasma_frequency_eV": 1.9, "rms_fermi_velocity_1e5_m_per_s": 2.95, "resistivity_times_mean_free_path_1e-16_ohm_m2": 42.5}, "ground_state": {"method": "r²SCAN", "program": "dft", "energy_above_hull_meV_per_atom": 27, "magnetic_order": "antiferromagnetic"}, "notes_on_the_results": {"notes": ["On their own k-mesh, these sums have 0.21 states per eV and atom at the Fermi level.", "The resistivity times λ is 42.6 × 10⁻¹⁶ Ω m² in the ab plane and 42.2 along c, with a harmonic mean of 42.5.", "The remaining notes are on the crystal's structure and ground state.", "In its magnetic order, a distortion strains the crystal by up to 1.0% and shifts atoms by up to 0.05 Å, which is averaged out in the structure that is given."]}, "run_times": {"this_property": ["r²SCAN single point with band energies, 11 runs (20 atoms, 432 k-points, spin-polarised): from 41 s (bands at 78 k-points) to 2.1 min (bands at 320 k-points) on 16 vCPUs, summing to 16 min.", "BoltzTraP2, band interpolation and Boltzmann transport, 4 runs (20 atoms, 12 bands): from 4 s (78 irreducible k-points) to 13 s (1,668 irreducible k-points) on 4 vCPUs (AMD EPYC), summing to 26 s.", "Together these used 4.3 vCPU-hours."]}}